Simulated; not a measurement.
{"series": "Ir(CH2CHCH2)3* + O* → Ir(CH2CHCH2)2(CH2CHCH)* + OH* on Ir(211)", "what_changes": "the layer that covers the face", "about": "These values are gathered from the members' own records, and the series may have further members that aren't given here. A pair of members is compared in the methods that have both. The methods disagree on it if two put it in opposite orders, each by more than any stated margin, and it's otherwise too close to tell if one is within that margin. Signs are counted likewise. A percentage is null where the mean size is within the margin. Agreement between methods doesn't show that they're right.", "quantities": [{"quantity": "the top above the reactants, in eV", "methods_and_checks": ["Plane-wave PAW DFT. rev-vdW-DF2 made the structures and vibrations, from starts that learned potentials proposed, and r²SCAN+rVV10, optB88-vdW and RPBE are single points on those structures. optB88-vdW is close kin to rev-vdW-DF2, so their agreement shows little. RPBE has no dispersion, so it binds large fragments too weakly, to the slab and to each other. A star marks what is adsorbed. Energies are electronic, with no zero-point energy unless they say so. PET-MAD ran with D3 dispersion. A covered cell keeps its whole layer, and no barrier to getting through that is counted. Against 15 barriers of small molecules on Ru, Rh, Ir and NiAl, derived from measurements (three are those of functionals that match molecular beams, one of them RPBE), the mean absolute error was 0.41 eV (46% of the mean size) in rev-vdW-DF2, 0.50 (55%) in r²SCAN+rVV10, 0.35 (39%) in optB88-vdW and 0.16 (18%) in RPBE. On average rev-vdW-DF2 put the 7 from the gas 0.56 eV (77%) too low, the 5 splittings on the surface 0.29 eV (31%) too low and the 3 recombinations 0.28 eV (22%) too high. In rev-vdW-DF2, 29 differences between them of over 0.2 eV (0.87 on average) were 58% off, and 86% had the right sign. So rev-vdW-DF2 missed our pass mark (0.2 eV and 25%, with differences under 50% off and 85% right in sign). RPBE met it. Trends between faces are barely tested. No measured case had a halogen, a precursor or a large ligand, or was on Mo or a silicide. That check is of clean faces. Among spectators only two values were checked, water's binding among O on Ru and CO's barrier to burning among O on Rh (with 0.44 of a layer, against the measured 0.5), and the mean absolute error was 0.18 eV (20% of the mean size) in rev-vdW-DF2, 0.33 (37%) in r²SCAN+rVV10, 0.18 (21%) in optB88-vdW and 0.27 (30%) in RPBE. These are too few for a pass."], "members": [{"member": "none", "rev-vdW-DF2": 1.91, "r²SCAN+rVV10": 2.13, "optB88-vdW": 1.89, "RPBE": 2.28}, {"member": "O*, 14 in the cell, or 7.7 a nm²", "note": "Its own record lists doubts.", "r²SCAN+rVV10": 0.7, "optB88-vdW": 1.55, "RPBE": 3.12}]}]}